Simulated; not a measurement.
{"series": "Rh in place of Si at the dislocations of Si", "what_changes": "the dislocation", "about": "These values are gathered from the members' own records, and the series may have further members that aren't given here. A pair of members is compared in the methods that have both. The methods disagree on it if two put it in opposite orders, each by more than any stated margin, and it's otherwise too close to tell if one is within that margin. Signs are counted likewise. A percentage is null where the mean size is within the margin. Agreement between methods doesn't show that they're right.", "quantities": [{"quantity": "the binding energy at the best place found, with the Fermi level at mid-gap unless a note says otherwise, in eV (positive for attraction)", "methods_and_checks": ["Plane-wave PAW DFT, on periodic arrays of dislocations 1 to 4 nm apart. r²SCAN relaxed the structures, and the other methods are single points. This kind of calculation missed its small check against measurements. In Si, r²SCAN binds neutral O 44% and neutral B 90% more strongly than measured, and neutral Au 53% more weakly, though measurements average over sites. A weaker check of sites, mostly against images of nitride alloys, passed with 9 of 10: in eight cases in GaN, AlN and diamond (four from one experiment) r²SCAN puts the solute on the observed side of the core, as its size alone would, and in GaN it picks the dislocation that gathers more Al, but not the one that gathers more Mg. Binding energies in other hosts, and the charge levels, are unchecked."], "members": [{"member": "30° Shockley partial", "note": "Its charge is −1 at the core and +1 in the perfect crystal.", "r²SCAN": 0.67, "HSE06": 0.8, "dielectric-dependent r²SCAN hybrid": 0.77}, {"member": "90° Shockley partial (double period)", "note": "Its charge is −1 at the core and +1 in the perfect crystal.", "r²SCAN": 0.84, "HSE06": 0.99, "dielectric-dependent r²SCAN hybrid": 0.94}, {"member": "90° Shockley partial (single period)", "note": "Its charge is −1 at the core and +1 in the perfect crystal.", "r²SCAN": 1.28, "HSE06": 1.46, "dielectric-dependent r²SCAN hybrid": 1.39}, {"member": "Frank partial of interstitial type", "note": "Its charge is 0 at the core and +1 in the perfect crystal.", "r²SCAN": 1.25, "HSE06": 1.44, "dielectric-dependent r²SCAN hybrid": 1.34}, {"member": "Frank partial of vacancy type", "note": "Its charge is 0 at the core and +1 in the perfect crystal.", "r²SCAN": 1.42, "HSE06": 1.61, "dielectric-dependent r²SCAN hybrid": 1.51}, {"member": "perfect 60° dislocation (glide set)", "note": "Its charge is −1 at the core and +1 in the perfect crystal. In r²SCAN the clean cell would itself take up charge at that Fermi level, so the neutral line isn't the true reference there.", "r²SCAN": 1.13, "HSE06": 1.33, "dielectric-dependent r²SCAN hybrid": 1.25}, {"member": "perfect screw dislocation (glide set)", "note": "Its charge is −1 at the core and +1 in the perfect crystal.", "r²SCAN": 1.02, "HSE06": 1.19, "dielectric-dependent r²SCAN hybrid": 1.13}], "agreement": {"margin": 0.03, "all methods": {"on_each_member's_sign": {"agree": 7, "disagree": 0}, "on_each_pair's_order": {"agree": 20, "disagree": 0, "too_close_to_tell": 1}}, "HSE06 against r²SCAN": {"on_each_member's_sign": {"agree": 7, "disagree": 0}, "on_each_pair's_order": {"agree": 20, "disagree": 0, "too_close_to_tell": 1}, "mean_difference": 0.173, "mean_absolute_difference_as_percent_of_the_mean_size": 15.9, "mean_absolute_difference_in_changes_between_members_as_percent_of_their_mean_size": 9.2}, "dielectric-dependent r²SCAN hybrid against r²SCAN": {"on_each_member's_sign": {"agree": 7, "disagree": 0}, "on_each_pair's_order": {"agree": 20, "disagree": 0, "too_close_to_tell": 1}, "mean_difference": 0.103, "mean_absolute_difference_as_percent_of_the_mean_size": 9.5, "mean_absolute_difference_in_changes_between_members_as_percent_of_their_mean_size": 4.2}}}]}